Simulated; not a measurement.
{"step": "Ru(dmbd)(CO)3* → Ru(dmbd)(CO)2* + CO*", "abbreviations": {"dmbd": "2,3-dimethylbutadiene, C6H10"}, "face": "Ru(0001)", "about": "Part of a network of reactions for the thermal atomic layer deposition of Ru on itself. The slab was cut from the crystal at rev-vdW-DF2's lattice (a = 2.711, c = 4.276 Å), and is 6.4 Å thick, with its lowest 50% of atoms held. In rev-vdW-DF2's tests of this slab with Cl, CO and an adatom, a finer k-mesh than the energies' moved an energy of adsorption by up to 0.01 eV (0.5%), a wider cell (where the site was the same) by 0.01 eV (0.6%), and more held layers by 0.07 eV (3.3%), where the percentages are of those energies' mean size.", "method": "Plane-wave PAW DFT in our DFT code. rev-vdW-DF2 made the structures and vibrations, from starts that learned potentials proposed, and r²SCAN+rVV10, optB88-vdW and RPBE are single points on those structures. optB88-vdW is close kin to rev-vdW-DF2, so their agreement shows little, and RPBE has no dispersion, so it binds large fragments too weakly. A star marks what is adsorbed. Each fragment is alone in its cell on a clean face, where a film that grows is crowded and rough. Energies are electronic, with no zero-point energy unless they say so. The slab is Ru100, with its lowest 50 atoms held, in a cell of 1.59 nm² by 25 Å, with a dipole correction. Its k-mesh is 2×2 shifted for structures and 3×3 shifted for energies, which are extrapolated from a Gaussian smearing of 0.2 eV. Each energy had a search for lower electronic states. rev-vdW-DF2's also tested for a magnet, and the other methods have spin only where it found one. Wavenumbers are with the slab held still, so by the reduced mass the stretch of a bond to one of its atoms is too low, by up to about half where that atom is much the lighter. Reactants and products are each at their lowest found, and apart, from runs that aren't among those timed here. For a metal complex that any cycle doses, a whole silane, H2, O2, O3 and N2O, that is only among the forms in which it lands from the gas. Free molecules and solids were relaxed in rev-vdW-DF2 too, in cells and meshes of their own, and each method has one cutoff for them and the slab. Atoms count as bonded within 1.22 times the sum of their covalent radii plus 0.1 Å, and hollows of different stacking aren't told apart.", "search": "The learned potential PET-MAD began 18 scans and 40 guesses with the bonds half made, and refined the lowest, which it also tried at 24 other places. Another learned potential climbed from 32 copies of the lowest tops. DFT tried 3 of the lowest paths, and a lower one may exist. Moves between sites and conformers are taken to be faster than the step. One calculator jumped between all these structures, which is the likely cause of any warning on its trajectory's energy.", "known_errors": ["Against 15 barriers of small molecules on Ru, Rh, Ir and NiAl, derived from measurements (three are those of functionals that match molecular beams, one of them RPBE), the mean absolute error was 0.41 eV (46% of the mean size) in rev-vdW-DF2, 0.50 (55%) in r²SCAN+rVV10, 0.35 (39%) in optB88-vdW and 0.16 (18%) in RPBE. On average rev-vdW-DF2 put the 7 from the gas 0.56 eV (77%) too low, the 5 splittings on the surface 0.29 eV (31%) too low and the 3 recombinations 0.28 eV (22%) too high. In rev-vdW-DF2, 29 differences between them of over 0.2 eV (0.87 on average) were 58% off, and 86% had the right sign. So rev-vdW-DF2 missed our pass mark (0.2 eV and 25%, with differences under 50% off and 85% right in sign). RPBE met it. Trends between faces are barely tested. No measured case had a halogen, a precursor or a large ligand, or was on Mo or a silicide.", "In all 26 whole reactions that were checked against tabulated enthalpies (of metal halides, carbonyls and RuO₄), all four methods put the way from the gaseous precursor to the film too far uphill, by a mean 1.6 to 1.9 eV a molecule (47% to 57% of the mean size). Their spread doesn't show this error, and how it's shared among the steps is unknown.", "A random 162 steps were searched again on PET-MAD alone, about three times as hard and from another seed. In rev-vdW-DF2 its top was over 0.1 eV lower (about 14% of a typical barrier) in 24, and that much higher in 11. Only 10 of the lower ones were converged saddles that lead to the products, and those were at most 0.5 eV lower.", "As a test of the program alone, VASP made r²SCAN+rVV10 single points on the same structures for 1099 steps of smaller fragments without spin. Its barriers differed from our DFT code's by a mean 0.004 eV (0.6% of their mean size), and by at most 0.03."], "outcome": "The top is a saddle that was converged on DFT's forces, with a negative curvature along its mode. DFT relaxations from its two sides gave the structures before and after it. Those could stop at 0.05 eV/Å, so either may be a shelf and no true minimum.", "top_above_the_reactants_eV": {"rev-vdW-DF2": 0.2, "r²SCAN+rVV10": 0.17, "optB88-vdW": 0.27, "RPBE": -0.03, "range": "0.30 eV, 179% of their mean size (0.10 eV without RPBE)"}, "top_above_the_free_molecule_eV": {"rev-vdW-DF2": -3.56, "r²SCAN+rVV10": -4.22, "optB88-vdW": -3.36, "RPBE": -0.95, "range": "3.27 eV, 108% of their mean size (0.86 eV without RPBE)", "signs": "agree"}, "reaction_energy_eV": {"rev-vdW-DF2": -0.43, "r²SCAN+rVV10": -0.44, "optB88-vdW": -0.41, "RPBE": -0.95, "range": "0.54 eV, 97% of their mean size (0.03 eV without RPBE)", "signs": "agree"}, "rates": {"about": "By transition-state theory, at kT/h over the highest in free energy of the top and the two sides, with no tunnelling, diffusion or count of equivalent paths. Where two fragments meet, a constant is per site, and is to be multiplied by both coverages. The adsorbate's atoms vibrate harmonically on a rigid slab, with imaginary modes and those under 50 cm⁻¹ raised to that, which understates the entropy of what is loosely bound.", "°C": [200, 300, 400], "forward": {"rev-vdW-DF2_zero_point_change_to_the_top_eV": 0.03, "rev-vdW-DF2_prefactor_over_the_top_at_300_°C_per_s": "4.6e+12", "log10_rate_constant_per_s": {"rev-vdW-DF2": [10.1, 10.6, 10.9], "r²SCAN+rVV10": [10.5, 10.9, 11.2], "optB88-vdW": [9.4, 10.0, 10.4], "RPBE": [12.6, 12.6, 12.6], "range": [3.2, 2.6, 2.2], "range_without_RPBE": [1.1, 0.9, 0.8]}}, "backward": {"rev-vdW-DF2_zero_point_change_to_the_top_eV": 0.0, "rev-vdW-DF2_prefactor_over_the_top_at_300_°C_per_s": "4.5e+11", "log10_rate_constant_per_s": {"rev-vdW-DF2": [4.9, 6.1, 6.9], "r²SCAN+rVV10": [5.2, 6.3, 7.1], "optB88-vdW": [4.5, 5.7, 6.6], "RPBE": [1.9, 3.6, 4.8], "range": [3.3, 2.7, 2.3], "range_without_RPBE": [0.7, 0.6, 0.5]}}, "from_the_gas": {"about": "Of an ideal gas that is trapped at every collision, and then either leaves or takes this step, on 15 sites a nm².", "collisions_per_site_and_s_at_10_Pa": [4900.0, 4500.0, 4100.0], "log10_chance_per_collision": {"rev-vdW-DF2": [0.0, 0.0, 0.0], "r²SCAN+rVV10": [0.0, 0.0, 0.0], "optB88-vdW": [0.0, 0.0, 0.0], "RPBE": [0.0, -0.1, -0.6], "range": [0.0, 0.1, 0.6], "range_without_RPBE": [0.0, 0.0, 0.0]}}}, "in_rev-vdW-DF2": {"apart": {"Ru(dmbd)(CO)3*": "Ru to 3 Ru; C to 1 Ru (×2); C to 3 Ru; C to 2 Ru; O to 1 Ru", "Ru(dmbd)(CO)2*": "Ru to 3 Ru; C to 3 Ru (×2); O to 1 Ru (×2)", "CO*": "C to 1 Ru"}, "along_the_path": {"before": {"eV_against_the_top_on_the_structures_mesh": -0.05, "parting_Ru1–C22_Å": 2.21, "bonded": "Ru to 3 Ru; C to 3 Ru (×3); O to 1 Ru (×3)"}, "top": {"eV_against_the_top_on_the_structures_mesh": 0.0, "parting_Ru1–C22_Å": 2.49, "bonded": "Ru to 3 Ru; C to 3 Ru; O to 1 Ru (×2); C to 2 Ru (×2)"}, "after": {"eV_against_the_top_on_the_structures_mesh": -0.37, "parting_Ru1–C22_Å": 3.79, "bonded": "Ru to 3 Ru; C to 3 Ru (×2); O to 1 Ru (×2); C to 2 Ru"}}, "at_the_top": {"bonds_to_the_slab_Å": {"Ru1–Ru(s)": [2.65, 2.69, 3.1], "C18–Ru(s)": [2.1, 2.19, 2.28], "O19–Ru(s)": [2.17], "C20–Ru(s)": [2.04, 2.41], "O21–Ru(s)": [2.26], "C22–Ru(s)": [1.92, 2.32]}, "own_bonds_Å": {"Ru1–C2": 2.17, "Ru1–C5": 2.22, "C2–C5": 1.44, "C5–C6": 1.5, "Ru1–C10": 2.25, "C5–C10": 1.44, "Ru1–C11": 2.23, "C10–C11": 1.43, "C10–C14": 1.5, "Ru1–C18": 2.05, "C18–O19": 1.26, "Ru1–C20": 2.01, "C20–O21": 1.23, "Ru1–C22": 2.49, "C22–O23": 1.21}, "bader_charge_e": -1.17, "bader_charges_e": {"Ru1": 0.63, "C2": -0.1, "C5": -0.07, "C6": 0.03, "C10": -0.06, "C11": -0.14, "C14": 0.03, "C18": 0.38, "O19": -1.06, "C20": 0.52, "O21": -1.1, "C22": 0.55, "O23": -1.11}, "work_function_eV": {"clean": 5.29, "with_it": 4.55}, "d_band_centre_of_the_bonded_atoms_when_clean_eV": -1.46, "largest_move_of_a_slab_atom_Å": 0.18, "wavenumbers_cm-1": "70i 46 70 83 95 116 132 145 159 162 169 188 209 222 241 269 294 305 318 335 339 360 381 391 406 432 434 443 463 473 497 543 588 713 766 833 895 909 966 980 983 991 1010 1020 1173 1267 1330 1365 1366 1368 1390 1423 1434 1450 1456 1464 1476 1517 1600 2938 2940 3000 3008 3031 3036 3045 3061 3114 3116", "structure_Å": "Ru1 0.00 0.00 2.26; C2 1.15 0.55 4.03; H3 0.93 1.60 4.24; H4 2.21 0.30 4.03; C5 0.23 -0.49 4.42; C6 0.71 -1.80 4.97; H7 0.65 -1.78 6.07; H8 0.12 -2.65 4.61; H9 1.76 -1.96 4.70; C10 -1.16 -0.19 4.18; C11 -1.46 1.06 3.57; H12 -0.95 1.98 3.86; H13 -2.47 1.20 3.19; C14 -2.26 -1.15 4.51; H15 -1.95 -2.20 4.52; H16 -3.10 -1.04 3.80; H17 -2.65 -0.90 5.51; C18 0.42 1.87 1.54; O19 0.51 3.00 2.11; C20 1.69 -0.98 1.76; O21 2.77 -1.34 2.22; C22 -1.29 -2.04 1.66; O23 -1.07 -3.01 2.36; Ru(s) -0.83 1.20 0.00; Ru(s) 0.65 -1.27 0.03; Ru(s) 1.93 1.15 0.12; Ru(s) 0.59 3.56 0.01; Ru(s) 3.35 -1.21 0.04; Ru(s) -0.75 -3.61 0.03; Ru(s) -2.09 -1.13 0.17"}}, "notes": ["Whatever has over nine atoms other than H is in a wider cell than the rest. Each energy is taken against its own cell's clean slab.", "In RPBE the top lies below the reactants or the products, so the barrier is only the rise to the higher of those."], "notes_on_the_results": {"doubts": ["Ru(dmbd)(CO)3* has a ligand that touches its Ru only by another atom than the usual C, which is 2.70 Å away."]}, "run_times": ["a search for a fragment's poses with the learned potential PET-MAD (123 atoms): 978 s on 16 vCPUs (AMD EPYC).", "a search for a step's saddles with the learned potential PET-MAD (123 atoms): 1,497 s on 16 vCPUs (AMD EPYC).", "rev-vdW-DF2 search for a saddle and its ends in our DFT code, with the learned potential PET-MAD choosing the steps (123 atoms): 1,936 s on 16 vCPUs (AMD EPYC).", "rev-vdW-DF2 relaxation of a slab in our DFT code (100 atoms): 82 s on 16 vCPUs (AMD EPYC).", "rev-vdW-DF2 single point on a slab in our DFT code, with a search for lower electronic states, 3 runs (100 to 123 atoms): 47 to 1,012 s each on 16 vCPUs (AMD EPYC).", "r²SCAN+rVV10 single point on a slab in our DFT code, with a search for lower electronic states, 2 runs (100 to 123 atoms): 266 to 371 s each on 16 vCPUs (AMD EPYC).", "optB88-vdW single point on a slab in our DFT code, with a search for lower electronic states, 2 runs (100 to 123 atoms): 78 to 115 s each on 16 vCPUs (AMD EPYC).", "RPBE single point on a slab in our DFT code, with a search for lower electronic states, 2 runs (100 to 123 atoms): 54 to 80 s each on 16 vCPUs (AMD EPYC).", "searches for saddles and their ends with a learned potential, and not DFT (123 atoms): 29 s on one shared H100.", "rev-vdW-DF2 force constants of an adsorbate by finite differences in our DFT code, 4 runs (123 atoms): 1,085 to 1,753 s each on 16 vCPUs (AMD EPYC, Intel Xeon)."]}